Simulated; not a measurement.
{"formula": "Cr2Se2BrCl", "space_group": "Pmm2", "property": "band gap", "method": {"name": "HSE06, without phonons or spin–orbit coupling", "program": "dft", "known_error": "In our tests on 44 magnetic insulators of 3d metals, HSE06 missed the measured gap, mostly an edge of absorption, by 0.7 eV on average, and was usually too wide."}, "notes": ["The least direct gap is taken within one spin.", "HSE06's band edges were sought on its k-mesh, at points where the ground state's bands lie at or near their edges, and where its own levels pointed to a narrower gap. So a place that symmetry doesn't fix is usually taken from those bands, and is only rough.", "HSE06 can hold up moments and open a false gap in a compound that is really a metal, as many with one d electron or a mixed valence are.", "Coordinates of k are in the reciprocal axes of the conventional cell.", "The remaining notes are on the crystal's structure and ground state.", "r²SCAN+rVV10 can choose the wrong magnetic order, or give one to a crystal that really has none."], "caution": "The crystal's structure or ground state is in some doubt; see the notes after the results.", "values": {"band_gap_eV": 1.07, "gap_type": "between opposite spins", "valence_top_at": "Γ", "conduction_bottom_at": "near k = (0, 0, 0.21)", "least_direct_gap_eV": 1.13, "least_direct_gap_at": "Γ"}, "structure": {"cell": {"a": 3.565, "b": 5.037, "c": 7.513}, "sites": [["Cr", "1a", 0, 0, 0], ["Cr", "1d", 0.5, 0.5, 0.2851], ["Se", "1b", 0, 0.5, 0.0516], ["Se", "1c", 0.5, 0, 0.2344], ["Br", "1b", 0, 0.5, 0.5192], ["Cl", "1c", 0.5, 0, 0.7893]], "relaxed_in": "r²SCAN+rVV10", "starting_structure": "a calculated one, made by putting other elements into a structure from the Materials Project or the Crystallography Open Database and relaxing it with the learned potential PET-OMat"}, "ground_state": {"method": "r²SCAN+rVV10", "program": "dft", "energy_above_hull_meV_per_atom": 17, "band_gap_eV": 0.55, "magnetic_order": "ferromagnetic", "kind_of_order_is_decided_in_this_method": false}, "notes_on_the_results": {"notes": ["The valence top is in the minority spin, and the conduction bottom in the other.", "At their nearest, the two edges' k-points lie 0.17 Å⁻¹ apart.", "The remaining notes are on the crystal's structure and ground state.", "Another structure of this formula, one from our own calculations in space group P3m1, lies 16 meV per atom below the crystal.", "The magnetic order is undecided, since the lowest states are too close to rank with confidence.", "The gap depends on the order: in r²SCAN+rVV10 and on the same k-points, another state, with opposed spins and no net moment, has a gap that is 0.06 eV wider."]}, "run_times": {"this_property": ["HSE06 single point with band energies (6 atoms, 64 k-points, bands at 7 k-points, spin-polarised): 17 s on 16 vCPUs (AMD EPYC)."]}}